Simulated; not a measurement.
{"property": "core-level binding energies and their shifts (XPS)", "surface": "amorphous Al₂O₃ with 7.2 OH per nm²", "species": "HCOOH (formic acid), after a reaction on the surface. It is split into CHO2 (bonded to the surface's Al) and H (bonded to the surface's O). Within the adsorbate 1 O–H bond opened.", "structure_from": "r²SCAN+rVV10 in our DFT code relaxed it, after a search with a learned potential. That search was for the whole adsorbate and met this product on the way, so other products may lie lower, and the barrier to it wasn't calculated. In that functional it lies at -1.44 eV from the clean slab and the free adsorbate.", "series": ["Core levels of the products of the adsorption of the carboxylic acids, RCOOH, on amorphous Al₂O₃ with 7.2 OH per nm², changing the group R", "Core levels of the products of the adsorption of HCOOH on hydroxylated amorphous oxides, changing the oxide"], "slab": "The slab was cut from a glass that the learned potential PET-MAD-S 1.6 quenched from the melt, and that r²SCAN+rVV10 relaxed to zero stress. Its lower part is held, and carries three split water molecules. That potential placed the water, and annealed the slab, and r²SCAN+rVV10 then chose among several forms. Here its cell has 36 Al, 63 O, 16 H and C in all, on 1.11 nm², which makes 0.90 of the added species per nm². This is one patch of 1.1 nm² of one glass, whose sites differ from each other and from other patches'. The clean face is metastable, as a rearranged form of a slab of 111 atoms lies about 1.0 eV lower in r²SCAN+rVV10.", "definition": "A binding energy is the energy that takes one electron out of that atom's core shell, with the other electrons relaxed and the nuclei held, as in the main line of an X-ray photoelectron spectrum (XPS). It counts from the clean face's vacuum level, with the substrate's own lines held where they are on the clean face, as spectra are aligned in practice. A measured spectrum counts from the sample's Fermi level, and so lies several eV lower, so it's the distances between the lines here, the substrate's included, that compare with one. A shift is this line less the other, so that a positive one is a higher binding energy. Its initial-state part is the change in the depth of the shell's Kohn–Sham level without a hole, and its final-state part is the rest, which is negative where the hole is better screened. Satellites, multiplets and vibrations are left out.", "method": "Plane-wave PAW DFT in VASP 6.6.1, in r²SCAN, HSE06 and PBEsol, all on that one structure, with a cutoff of 450 eV, real-space projectors, Gaussian smearing of 0.05 eV, the Γ point, and the Coulomb kernel cut off across the vacuum. The PAW files are Al_GW, O, H and C. Each energy is the difference of two self-consistent total energies, with and without the hole (ΔSCF). The hole is spherical and has no spin, and the rest of the core is frozen. The runs have no spin. The electron leaves the slab. Our own classical correction turns the thin slab, with a hole in every cell, into a thick solid with one hole. It treats the hole as a charge in a layered dielectric (after Komsa and Pasquarello, Phys. Rev. Lett. 110, 095505, 2013), whose permittivity is the slab's own answer to a field in r²SCAN. With a hole the bands' fillings are held, with few or no empty bands, so VASP's warnings of too few bands and of their order are expected. The energy is minimised until a step gains under 3 meV, or for at most 16 steps (twice, if those still gain over 30), in PBEsol from the ground state's orbitals, and then in each other functional from the last one's. That aims at the state which grows out of the ground state, though where the hole pulls an empty level down, electrons can drift into it. Charges are Bader's, from critic2, and count the hole's own. They're only a rough guide to a shift, since a hole makes its atom's basin swell, and the border between two atoms of one element moves easily. So a species' gain of Bader electrons overstates what the hole draws from the slab, most of all where its atom is bonded to the surface. A bond here is a distance within about 0.4 Å of the sum of two covalent radii.", "scale": "The calculation gives only differences, so each functional is made to match one measured line of each element, which no shift depends on: O 1s at 539.9 eV in H2O gas (as given by Ozaki et al., 2016); C 1s at 290.84 eV in CH4 gas (as given by Wang and Chong, 2025); Al 2p3/2 at 72.7 eV from the Fermi level in aluminium (as given by Preobrajenski et al., 2021), with HSE06 made to match r²SCAN on AlCl3 gas instead. ", "known_errors": "Our lab check was on OH, water and small molecules on oxides, half of them on TiO₂. r²SCAN missed 14 measured shifts between two lines of one element in one sample by 0.30 eV on average, or 11% of their mean size (HSE06 by 0.31 eV and PBEsol by 0.29 eV), and by 1.1 at most, and had the right sign in 14 of the 14 of 0.2 eV or more. It missed 4 distances between lines of unlike elements by 0.34 eV on average, or 0.16% (HSE06 by 0.26 eV and PBEsol by 0.53 eV), and by 0.5 at most. That met our own marks. The scale of Al is set in a metallic crystal, and carries over to other materials less well. On such scales r²SCAN's binding energies of gases were off from measurements by -0.1 to +0.1 eV for Sn, -1.2 to -0.3 eV for Ti, -1.1 to -0.3 eV for Cr, +0.3 to +0.4 eV for Fe and +0.2 to +0.9 eV for Co (at most 0.3%), and no other element was tested. A distance between such a line and another element's has that error too, and shifts between like compounds should be surer. On the molecules by which we chose the PAW files, r²SCAN's shifts differed on average from those of all-electron PySCF, whose whole core relaxes, by 0.03 eV for O (2%; 8 molecules; 0.05 eV in the final-state part alone), 0.05 eV for C (1%; 10 molecules; 0.03 eV in the final-state part alone) and 0.15 eV for Al (6%; 6 molecules; 0.09 eV in the final-state part alone). In tests on a few insulators and semiconductors, a line moved by 0.03 eV on average and 0.16 at most with the holes twice as far apart, at the same coverage (21 holes, in PBEsol); by 0.03 eV on average and 0.10 at most with a thicker slab (9 holes, in PBEsol); by 0.01 eV on average and 0.08 at most with a finer k-mesh (15 holes, in PBEsol); by 0.03 eV on average and 0.13 at most with a cutoff of 600 eV and exact projectors (9 holes, in r²SCAN). Between our thin slabs of one compound, the distance of the substrate's own lines from each other varies by up to about 0.4 eV (0.7 in SrTiO₃). No shift of a surface species from a free molecule was checked against measurements, and such a one also has the error of the face's vacuum level. The lines are for this coverage, and include the field of the species in the other cells. In three PBEsol tests outside metals, a quarter of the coverage moved a line by 0.14 to 0.37 eV, or 14 to 27% of the species' change to the vacuum level. A line also depends on its structure: bonds 0.02 Å shorter moved one molecule's Hf 4f by 0.22 eV.", "substrate": {"about": "Its own lines are of a hole on one atom near the clean slab's middle, which is only 5 Å under its outermost atoms, moved by their initial-state shifts to the mean of that element's atoms there.", "binding_energy_eV": {"Al 2p3/2": {"r²SCAN": 79.2, "HSE06": 79.16, "PBEsol": 78.93}, "O 1s": {"r²SCAN": 536.03, "HSE06": 535.99, "PBEsol": 536.04}}, "standard_deviation_of_those_atoms'_levels_in_r²SCAN_eV": {"Al": 0.38, "O": 0.44}, "electronic_permittivity_in_the_slab's_middle_in_r²SCAN": 2.8, "change_of_the_vacuum_level_from_the_clean_face's_in_r²SCAN_eV": -0.34}, "lines": [{"line": "O 1s", "atom": "O1", "which_is": "O in CHO2, bonded to C, and to Al of the surface", "atoms_like_it_with_itself": 1, "bond_lengths_ang": {"C": [1.27], "surface Al": [1.84]}, "height_over_the_clean_face's_outermost_heavy_atom_ang": 0.0, "binding_energy_eV": {"r²SCAN": 537.77, "HSE06": 537.74, "PBEsol": 537.79}, "shifts": [{"from": "the substrate's own line", "eV": {"r²SCAN": 1.74, "HSE06": 1.75, "PBEsol": 1.74}, "initial-state_part_in_r²SCAN_eV": 1.01, "final-state_part_in_r²SCAN_eV": 0.73}, {"from": "free HCOOH's O bonded to C", "eV": {"r²SCAN": -1.11, "HSE06": -1.13, "PBEsol": -1.18}, "initial-state_part_in_r²SCAN_eV": 0.21, "final-state_part_in_r²SCAN_eV": -1.32}], "in_r²SCAN": {"bader_charge_without_and_with_the_hole_e": [-1.34, -0.75], "species'_gain_of_bader_electrons_with_the_hole": 0.12, "correction_for_the_hole's_images_already_included_eV": 3.05}}, {"line": "C 1s", "atom": "C2", "which_is": "C in CHO2, bonded to H and 2 O", "atoms_like_it_with_itself": 1, "bond_lengths_ang": {"H": [1.1], "O": [1.24, 1.27]}, "height_over_the_clean_face's_outermost_heavy_atom_ang": 1.1, "rerun": "So r²SCAN and HSE06 were run again from r²SCAN's own ground state, which stops sooner, with less of that transfer, and those are the values here. Where a transfer is real, the first value may be the better one. PBEsol's correction for the images takes the new dipole too. At first r²SCAN gave 293.93 eV.", "doubt": "Its energy was slow to settle, probably as electrons drifted into a level that the hole pulls down. So every functional's value may include some or all of that transfer, and a measured line may be split, or lie higher. ", "binding_energy_eV": {"r²SCAN": 294.25, "HSE06": 294.5, "PBEsol": 293.98}, "shifts": [{"from": "free HCOOH's C bonded to H and 2 O", "eV": {"r²SCAN": -1.48, "HSE06": -1.42, "PBEsol": -1.61}, "initial-state_part_in_r²SCAN_eV": 0.0, "final-state_part_in_r²SCAN_eV": -1.48}], "in_r²SCAN": {"bader_charge_without_and_with_the_hole_e": [1.73, 0.55], "species'_gain_of_bader_electrons_with_the_hole": 0.25, "correction_for_the_hole's_images_already_included_eV": 3.06}}, {"line": "O 1s", "atom": "O3", "which_is": "O in CHO2, bonded to C", "atoms_like_it_with_itself": 1, "bond_lengths_ang": {"C": [1.24]}, "hydrogen_bonds": ["accepted from O, 1.42 Å from the H"], "height_over_the_clean_face's_outermost_heavy_atom_ang": 1.3, "binding_energy_eV": {"r²SCAN": 537.6, "HSE06": 537.58, "PBEsol": 537.61}, "shifts": [{"from": "the substrate's own line", "eV": {"r²SCAN": 1.57, "HSE06": 1.59, "PBEsol": 1.57}, "initial-state_part_in_r²SCAN_eV": 0.87, "final-state_part_in_r²SCAN_eV": 0.7}, {"from": "free HCOOH's O bonded to C", "eV": {"r²SCAN": -1.28, "HSE06": -1.3, "PBEsol": -1.35}, "initial-state_part_in_r²SCAN_eV": 0.07, "final-state_part_in_r²SCAN_eV": -1.35}], "in_r²SCAN": {"bader_charge_without_and_with_the_hole_e": [-1.24, -0.69], "species'_gain_of_bader_electrons_with_the_hole": 0.15, "correction_for_the_hole's_images_already_included_eV": 3.13}}, {"line": "Al 2p3/2", "atom": "Al4", "which_is": "surface Al bonded to 4 O, and to O of the species", "atoms_like_it_with_itself": 1, "bond_lengths_ang": {"O": [1.82, 1.88, 1.9, 1.95], "species O": [1.84]}, "height_over_the_clean_face's_outermost_heavy_atom_ang": -1.7, "binding_energy_eV": {"r²SCAN": 79.78, "HSE06": 79.75, "PBEsol": 79.5}, "shifts": [{"from": "the substrate's own line", "eV": {"r²SCAN": 0.58, "HSE06": 0.6, "PBEsol": 0.56}, "initial-state_part_in_r²SCAN_eV": 0.37, "final-state_part_in_r²SCAN_eV": 0.21}], "in_r²SCAN": {"bader_charge_without_and_with_the_hole_e": [2.52, 2.98], "correction_for_the_hole's_images_already_included_eV": 2.75}}, {"line": "O 1s", "atom": "O5", "which_is": "surface O bonded to 2 H and Al", "atoms_like_it_with_itself": 1, "bond_lengths_ang": {"H": [0.96, 1.06], "Al": [1.84]}, "hydrogen_bonds": ["donated to O, 1.42 Å from the H"], "height_over_the_clean_face's_outermost_heavy_atom_ang": 0.0, "binding_energy_eV": {"r²SCAN": 539.62, "HSE06": 539.62, "PBEsol": 539.49}, "shifts": [{"from": "the substrate's own line", "eV": {"r²SCAN": 3.58, "HSE06": 3.63, "PBEsol": 3.45}, "initial-state_part_in_r²SCAN_eV": 2.24, "final-state_part_in_r²SCAN_eV": 1.34}], "in_r²SCAN": {"bader_charge_without_and_with_the_hole_e": [-1.36, -0.81], "correction_for_the_hole's_images_already_included_eV": 2.98}}], "agreement_of_the_functionals": {"shifts_whose_sign_they_agree_on": 7, "shifts_whose_sign_they_disagree_on": 0, "their_mean_span": "0.08 eV, or 5% of the shifts' mean size"}, "clean_face's_top_atoms'_binding_energies_in_r²SCAN_eV": ["O bonded to H and 2 Al, 1.3 Å deep: 537.32", "O bonded to H and 2 Al, 2.4 Å deep: 537.54", "Al bonded to 5 O, 1.4 Å deep: 79.40", "Al bonded to 5 O, 3.2 Å deep: 79.84", "O bonded to H and Al, 0.0 Å deep: 536.31", "O bonded to H and Al, 0.5 Å deep: 537.19", "O bonded to H and 3 Al, 2.9 Å deep: 537.35", "Al bonded to 6 O, 2.8 Å deep: 79.67", "O bonded to 3 Al, 2.8 Å deep: 535.97", "O bonded to 3 Al, 2.8 Å deep: 536.76", "Al bonded to 4 O, 3.0 Å deep: 79.31", "O bonded to 2 Al, 2.5 Å deep: 535.84"], "structure": {"about": "In Å, with z along the outward normal. The atoms with lines are numbered, and the rest of the species and the slab's nearest atoms follow.", "cell_ang": [[10.363, 0.0, 0.0], [-0.074, 10.699, 0.0], [0.0, 0.0, 24.0]], "atoms": ["O1 0.00 0.00 0.00", "C2 0.49 -0.44 1.08", "O3 1.45 -1.22 1.25", "Al4 0.53 0.07 -1.76", "O5 2.81 -2.81 -0.05", "H -0.02 -0.08 1.99", "H 2.94 -3.55 0.55", "H 2.26 -2.06 0.45", "O 1.62 -1.38 -1.95", "Al 2.02 -3.08 -1.70", "O 1.92 1.27 -1.37", "O -0.99 -0.89 -2.38", "O -0.54 1.56 -2.42", "O 1.62 0.48 -3.82", "H 1.68 2.12 -0.94", "Al -1.86 0.55 -2.97", "O 0.55 -4.09 -1.20", "Al 2.58 -1.12 -3.50", "O 2.52 -4.70 -2.36", "Al 2.97 1.47 -2.85", "O 3.58 -2.63 -2.96", "H 4.52 -2.28 -2.64", "Al -0.98 -2.21 -3.54", "Al 0.02 2.87 -3.43", "O 0.68 -2.47 -4.07", "H -0.35 -3.81 -1.04", "O 3.90 -0.05 -2.78"]}, "run_times": ["the ground state of a slab in VASP, in PBEsol and then r²SCAN and then HSE06, with its answer to a field (116 atoms): 573 s on 16 vCPUs (AMD EPYC).", "a core hole of a slab in VASP, in PBEsol and then r²SCAN and then HSE06, 5 runs (116 atoms): 335 to 606 s each on 16 vCPUs (AMD EPYC, Intel Xeon).", "a core hole of a slab in VASP, in r²SCAN and then HSE06 (116 atoms): 725 s on 16 vCPUs (AMD EPYC)."]}